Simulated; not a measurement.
{"formula": "Y2RuCu", "space_group": "P4/mmm", "property": "plasma frequency and Fermi velocity", "method": {"name": "r²SCAN", "program": "Our DFT code and BoltzTraP2 26.3.1", "known_error": "In our tests on 28 metals, its plasma frequencies missed the measured ones by 13% in the median and were mostly too high, most of all in the magnets Fe and FeSn, at 1.7 and 2.6 times the measured."}, "notes": ["BoltzTraP2 interpolated the bands from 243 irreducible k-points. The sums over the Fermi surface are at 300 K, without spin–orbit coupling. The plasma frequency is Drude's, unscreened. All electrons are taken to have one mean free path λ, which isn't calculated. Correlations that make electrons heavier are left out."], "values": {"plasma_frequency_eV": 4.97, "rms_fermi_velocity_1e5_m_per_s": 5.24, "resistivity_times_mean_free_path_1e-16_ohm_m2": 11.5, "lowest_plasma_frequency_eV": 4.57, "highest_plasma_frequency_eV": 5.67, "resistivity_times_mean_free_path_along_best_axis_1e-16_ohm_m2": 10.0, "resistivity_times_mean_free_path_along_worst_axis_1e-16_ohm_m2": 12.3}, "structure": {"cell": {"a": 3.416, "c": 6.95}, "sites": [["Y", "2g", 0, 0, 0.2394], ["Ru", "1c", 0.5, 0.5, 0], ["Cu", "1d", 0.5, 0.5, 0.5]], "relaxed_in": "r²SCAN", "starting_structure": "a calculated one from the Open Quantum Materials Database"}, "ground_state": {"method": "r²SCAN", "program": "our DFT code", "energy_above_hull_meV_per_atom": 0, "magnetic_order": "none"}, "notes_on_the_results": {"notes": ["The plasma frequency is 4.57 eV in the ab plane and 5.67 along c, with a root mean square of 4.97. On their own k-mesh, these sums have 0.70 states per eV and atom at the Fermi level.", "The resistivity times λ is 12.3 × 10⁻¹⁶ Ω m² in the ab plane and 10.0 along c, with a harmonic mean of 11.5.", "The remaining notes are on the crystal's structure and ground state.", "An estimate puts this formula's other structure higher. It rests on a stored DFT result in VASP's r²SCAN, shifted by a fit to the scale of our DFT code's r²SCAN. Only the shift depends on a structure that a learned potential relaxed."]}, "run_times": {"this_property": ["Our DFT code, r²SCAN single point with band energies, 3 runs (4 atoms, 512 k-points): from 9 s (bands at 105 k-points) to 14 s (bands at 320 k-points) on 4 vCPUs (AMD EPYC), summing to 35 s.", "BoltzTraP2, band interpolation and Boltzmann transport, 2 runs (4 atoms, 4 bands): 7 s (105 irreducible k-points) and 8 s (243 irreducible k-points) on 4 vCPUs (AMD EPYC).", "Together these used 3.3 vCPU-minutes."]}}